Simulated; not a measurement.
{"formula": "SrLaPt8B2", "space_group": "P6/mmm", "property": "Bader charges", "method": {"name": "r²SCAN, with Bader's analysis of the density", "program": "our DFT code", "known_error": "In our tests on over 100 crystals, our DFT code's and VASP's mean charges of an element differed by 0.01 e in the median, and by about 0.3 e at most, in perchlorates, where our DFT code's match a calculation with all the electrons."}, "notes": ["A Bader charge is not an oxidation state: in a salt it's usually smaller, and in an alloy it also counts how the atoms share the space.", "Our own script averages the atoms' charges, and gives any maximum of the density on a bond between two like atoms of a non-metal or metalloid to those atoms.", "Electrons between the atoms, as in an electride, count as an atom's unless the density has a maximum there.", "The values leave out spin–orbit coupling."], "structure": {"cell": {"a": 5.532, "c": 7.603}, "sites": [["Sr", "1a", 0, 0, 0], ["La", "1b", 0, 0, 0.5], ["Pt", "2c", "1/3", "2/3", 0], ["Pt", "6i", 0.5, 0, 0.3007], ["B", "2d", "1/3", "2/3", 0.5]], "relaxed_in": "r²SCAN", "starting_structure": "a calculated one from the Open Quantum Materials Database"}, "values": {"mean_charges_e": {"Sr": 1.45, "La": 1.75, "Pt": -0.48, "B": 0.31}, "mean_basin_volumes_Å3": {"Sr": 17.5, "La": 18.8, "Pt": 19.1, "B": 6.3}}, "ground_state": {"method": "r²SCAN", "program": "our DFT code", "energy_above_hull_meV_per_atom": 42, "magnetic_order": "none"}, "notes_on_the_results": {"notes": ["The remaining notes are on the crystal's structure and ground state.", "The crystal lies 42 meV per atom above another structure of this formula, one from OQMD in space group P6/mmm too but with its atoms arranged differently."]}, "run_times": {"this_property": ["Our DFT code, r²SCAN single point with Bader charges (12 atoms, 567 k-points): 85 s on 4 vCPUs (Intel Xeon)."]}}